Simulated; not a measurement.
{"formula": "RbPuO3", "space_group": "Pm-3m", "property": "Bader charges", "method": {"name": "r²SCAN+U (U = 1 eV on Pu), with Bader's analysis of the density", "program": "our DFT code", "known_error": "In our tests on over 100 crystals, our DFT code's and VASP's mean charges of an element differed by 0.01 e in the median, and by about 0.3 e at most, in perchlorates, where our DFT code's match a calculation with all the electrons."}, "notes": ["A Bader charge is not an oxidation state: in a salt it's usually smaller, and in an alloy it also counts how the atoms share the space.", "Our own script averages the atoms' charges, and gives any maximum of the density on a bond between two like atoms of a non-metal or metalloid to those atoms.", "The values leave out spin–orbit coupling.", "The remaining notes are on the crystal's structure and ground state.", "With spin–orbit coupling a gap in r²SCAN+U is usually too narrow, so it needn't be nearer the real one than the gap without.", "r²SCAN+U can choose the wrong magnetic order, or give one to a crystal that really has none."], "caution": "The crystal's structure or ground state is in some doubt; see the notes after the results.", "values": {"mean_charges_e": {"Rb": 0.84, "Pu": 2.63, "O": -1.16}, "mean_basin_volumes_Å3": {"Rb": 21.8, "Pu": 14.7, "O": 14.3}}, "structure": {"cell": {"a": 4.297}, "sites": [["Rb", "1a", 0, 0, 0], ["Pu", "1b", 0.5, 0.5, 0.5], ["O", "3c", 0, 0.5, 0.5]], "relaxed_in": "r²SCAN+U (U = 1 eV on Pu)", "starting_structure": "a calculated one from the Materials Project"}, "ground_state": {"method": "r²SCAN+U", "program": "our DFT code", "energy_above_hull_meV_per_atom": 45, "magnetic_order": "antiferromagnetic"}, "notes_on_the_results": {"notes": ["The remaining notes are on the crystal's structure and ground state.", "The ground state's moments on plutonium are the spins alone, without the orbital moments that spin–orbit coupling brings. The real moments on plutonium, and their order, may be quite different, or they may vanish."]}, "run_times": {"this_property": ["Our DFT code, r²SCAN+U single point with Bader charges (10 atoms, 6×6×6 k-mesh, spin-polarised): 30 s on 4 vCPUs (Intel Xeon)."]}}